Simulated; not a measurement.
{"formula": "DyCuPb", "space_group": "P6_3mc", "property": "Bader charges", "method": {"name": "r²SCAN, with Bader's analysis of the density", "program": "our DFT code", "known_error": "In our tests on ten compounds of lanthanides with 4f in the core, our DFT code's charge on the lanthanide was 0.03 to 0.08 e higher than VASP's, and no other element's differed by more."}, "notes": ["A Bader charge is not an oxidation state: in a salt it's usually smaller, and in an alloy it also counts how the atoms share the space.", "Our own script averages the atoms' charges, and gives any maximum of the density on a bond between two like atoms of a non-metal or metalloid to those atoms.", "Electrons between the atoms, as in an electride, count as an atom's unless the density has a maximum there.", "The values leave out spin–orbit coupling.", "The remaining notes are on the crystal's structure and ground state.", "A real form can lie above another if it is made at high pressure or temperature. DFT can also misrank two forms, as r²SCAN puts rutile above anatase, and hcp Co above bcc.", "Dy is calculated as trivalent, with its 4f electrons held in the core, so their moment and levels are left out. Its PAW file is pslibrary's, regenerated with an added f projector that was set by agreement with VASP.", "The ground state's values with spin–orbit coupling are our DFT code's without it, plus the changes that VASP finds in r²SCAN, since our DFT code can't add it with our PAW files that hold 4f electrons in the core."], "values": {"mean_charges_e": {"Dy": 1.52, "Cu": -0.52, "Pb": -1.0}, "mean_basin_volumes_Å3": {"Dy": 17.9, "Cu": 18.2, "Pb": 30.5}}, "structure": {"cell": {"a": 4.567, "c": 7.367}, "sites": [["Dy", "2a", 0, 0, 0], ["Cu", "2b", "1/3", "2/3", 0.1693], ["Pb", "2b", "1/3", "2/3", 0.7697]], "relaxed_in": "r²SCAN", "starting_structure": "a calculated one from the Materials Project"}, "ground_state": {"method": "r²SCAN", "program": "our DFT code", "energy_above_hull_meV_per_atom": 27, "magnetic_order_without_4f_moments": "none"}, "notes_on_the_results": {"notes": ["The remaining notes are on the crystal's structure and ground state.", "The crystal lies 27 meV per atom above another structure of this formula, one built by analogy with a form of DyAuPb, in space group F-43m."]}, "run_times": {"this_property": ["Our DFT code, r²SCAN single point with Bader charges (6 atoms, 847 k-points): 28 s on 4 vCPUs (AMD EPYC)."]}}